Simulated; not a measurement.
{"formula": "Ba2CaWN4", "space_group": "Fddd", "property": "surface energy and band edges", "of": {"face": "(0 1 1)", "termination": "half a plane of Ba, with N at 0.82 Å beneath it as cut"}, "method": {"name": "r²SCAN on a slab", "program": "dft"}, "notes": ["The cut leaves half of one plane on each side, and a face that ends in a whole plane can have very different values.", "The cut breaks 20.5 Ba–N (2.67 to 3.24 Å) and 3.4 Ca–N (2.43 Å) bonds per nm², for the two new faces together.", "The slab is bare and stoichiometric. A learned potential (PET-OMat) chose its cut and starting positions, from which r²SCAN relaxed it.", "The values leave out spin–orbit coupling.", "The remaining notes are on the crystal's structure and ground state.", "A real form can lie above another if it is made at high pressure or temperature. DFT can also misrank two forms, as r²SCAN puts rutile above anatase, and hcp Co above bcc.", "The gap in r²SCAN is typically 20 to 30% too narrow, by our tests."], "caution": "Some of these results are doubtful; see the notes after them.", "structure": {"origin_choice": 2, "cell": {"a": 10.842, "b": 11.998, "c": 17.967}, "sites": [["Ba", "16e", 0.3049, 0.125, 0.125], ["Ba", "16g", 0.125, 0.125, 0.5133], ["Ca", "16g", 0.125, 0.125, 0.2859], ["W", "16f", 0.125, 0.3825, 0.125], ["N", "32h", 0.0147, 0.0261, 0.3828], ["N", "32h", 0.1163, 0.2919, 0.2093]], "relaxed_in": "r²SCAN", "starting_structure": "a measured one from the Crystallography Open Database", "slab": {"atoms": 96, "thickness_A": 15.0, "surface_cell": {"a": 10.8, "b": 10.84, "gamma": 90.0}}}, "values": {"surface_energy_J_per_m2": null, "ionisation_energy_eV": null, "electron_affinity_eV": null}, "ground_state": {"method": "r²SCAN", "program": "dft", "energy_above_hull_meV_per_atom": 12, "magnetic_order": "none"}, "notes_on_the_results": {"notes": ["More than 3.5 Å below the face, neighbouring atoms move 0.5 Å against each other as the slab relaxes, so it may no longer be a piece of this crystal. So its figures are unreliable, and none is given as a value.", "The remaining notes are on the crystal's structure and ground state.", "The crystal lies 12 meV per atom above another structure of this formula, one built by analogy with a form of Ba₂CaMoN₄, in space group Pbca."], "on_the_method": {"known_error": "None applies, since it gives no value."}}, "run_times": {"this_property": ["The learned potential PET-OMat, first guess at the structure, which DFT may not use (32 atoms): 14 s on 4 vCPUs (AMD EPYC).", "The learned potential PET-OMat, screening and relaxations of candidate slabs, 3 runs (at most 128 atoms): from 3.9 min (1 face) to 24 min (13 faces) on 16 vCPUs (AMD EPYC), summing to 34 min.", "r²SCAN relaxation in a fixed cell, 7 runs (4 k-points, cell with vacuum): from 22 s (64 atoms, 6 steps) to 2.8 min (96 atoms, 13 steps) on 16 vCPUs (AMD EPYC), summing to 8.8 min.", "r²SCAN single point, 10 runs (cell with vacuum): from 16 s (64 atoms, 4 k-points) to 95 s (160 atoms, 4 k-points) on 16 vCPUs (AMD EPYC), summing to 6.5 min.", "r²SCAN single point, 3 runs (32 atoms): from 20 s (3×3×3 k-mesh) to 27 s (24 k-points) on 4 vCPUs (AMD EPYC), summing to 73 s.", "r²SCAN single point with band energies, 3 runs (cell with vacuum): from 1.9 min (96 atoms, 9 k-points, bands at 20 k-points) to 3.7 min (160 atoms, 4 k-points, bands at 12 k-points) on 16 vCPUs (AMD EPYC), summing to 7.8 min.", "r²SCAN single point with band energies, 2 runs (32 atoms, bands at 1 k-point): 17 s (16 k-points) and 19 s (3×3×3 k-mesh) on 4 vCPUs (AMD EPYC).", "HSE06 single point with band energies (32 atoms, 3×3×3 k-mesh, bands at 2 k-points): 39 s on 32 vCPUs (AMD EPYC).", "HSE06 single point, 3 runs (4 k-points, cell with vacuum): from 89 s (64 atoms) to 5.0 min (96 atoms) on 16 vCPUs (AMD EPYC), summing to 8.5 min.", "Together these used 18 vCPU-hours.", "These runs were for 4 cuts of its faces together."]}}